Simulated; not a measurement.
{"formula": "HfFeNiAl", "space_group": "F-43m", "property": "Bader charges", "method": {"name": "r²SCAN, with Bader's analysis of the density", "program": "our DFT code", "known_error": "In our tests on over 100 crystals, our DFT code's and VASP's mean charges of an element differed by 0.01 e in the median, and by about 0.3 e at most, in perchlorates, where our DFT code's match a calculation with all the electrons."}, "notes": ["A Bader charge is not an oxidation state: in a salt it's usually smaller, and in an alloy it also counts how the atoms share the space.", "Our own script averages the atoms' charges, and gives any maximum of the density on a bond between two like atoms of a non-metal or metalloid to those atoms.", "Electrons between the atoms, as in an electride, count as an atom's unless the density has a maximum there.", "The values leave out spin–orbit coupling.", "The remaining notes are on the crystal's structure and ground state.", "r²SCAN puts the magnetic metals Cr, Fe and Co too low in energy beside many of their compounds, so one that has been made can seem unstable, most of all where that element is among its competing phases.", "r²SCAN can give a metal moments that are too large, or that the real one lacks, and can choose the wrong order."], "values": {"mean_charges_e": {"Hf": 1.42, "Fe": -1.24, "Ni": -1.43, "Al": 1.26}, "mean_basin_volumes_Å3": {"Hf": 13.0, "Fe": 16.8, "Ni": 16.9, "Al": 8.7}}, "structure": {"cell": {"a": 6.053}, "sites": [["Hf", "4a", 0, 0, 0], ["Fe", "4c", 0.25, 0.25, 0.25], ["Ni", "4d", 0.75, 0.75, 0.75], ["Al", "4b", 0.5, 0.5, 0.5]], "relaxed_in": "r²SCAN", "starting_structure": "a calculated one from the Open Quantum Materials Database"}, "ground_state": {"method": "r²SCAN", "program": "our DFT code", "energy_above_hull_meV_per_atom": 88, "magnetic_order": "antiferromagnetic"}, "run_times": {"this_property": ["Our DFT code, r²SCAN single point with Bader charges (8 atoms, 768 k-points, spin-polarised): 2.0 min on 4 vCPUs (AMD EPYC)."]}}